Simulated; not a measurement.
{"formula": "Rb3Y2US6", "space_group": "C2/m", "property": "magnetic ground state among collinear orders", "method": {"name": "r²SCAN+rVV10", "program": "dft", "known_error": "On compounds of Ce, Yb and the actinides in our tests, it told rightly whether a magnet has a net moment or is an antiferromagnet in 29 of 41, and gave moments to 30 of 43 that have no magnetic order. Its competing phases and elements may have used any of our builds. Put on one zero, their energies agreed within 0.13 meV per atom in nine of ten, but about one magnetic run in fifty ended in another state."}, "notes": ["The moments are spins alone, and a site's is that within a sphere whose radius is about 0.4 of its atom's shortest bond.", "The values with spin–orbit coupling rest on a further run, with no atom moved and the spins started along c. All the others leave it out. A small change in an actinide's spin doesn't show that the coupling matters little.", "A partly filled 5f shell has several states in r²SCAN, and a calculation can end in one that is up to 0.1 eV per atom above the lowest, with another gap and another ranking of the magnetic orders.", "The moments on uranium are the spins alone, without the orbital moment, which opposes the spin and is usually as large or larger. The real moments on uranium, and their order, may be quite different, or they may vanish.", "r²SCAN puts the filled 5f levels of uranium too high and the empty ones too low, so the real gap may be much wider than r²SCAN's.", "With spin–orbit coupling a gap in r²SCAN+rVV10 is usually too narrow, so it needn't be nearer the real one than the gap without."], "caution": "Some of these results are doubtful; see the notes after them.", "structure": {"cell": {"a": 7.088, "b": 12.277, "c": 7.973, "beta": 107.24}, "sites": [["Rb", "2a", 0, 0, 0], ["Rb", "4g", 0, 0.3341, 0], ["Y", "4h", 0, 0.1667, 0.5], ["U", "2d", 0, 0.5, 0.5], ["S", "4i", 0.2251, 0, 0.6953], ["S", "8j", 0.2352, 0.33, 0.6955]], "relaxed_in": "r²SCAN+rVV10", "starting_structure": "a calculated one from the Alexandria database"}, "values": {"magnetic_order": "ferromagnetic", "kind_of_order_is_decided_in_this_method": false, "net_moment_μB_per_formula_unit": 3.0, "magnetisation_T": 0.11, "site_moments_μB": {"U": 2.61}, "with_spin_orbit": {"sizes_of_spin_moments_μB": {"U": 2.45}, "net_spin_moment_μB_per_formula_unit": 2.88}, "without_it_on_the_same_k_points": {"sizes_of_spin_moments_μB": {"U": 2.61}, "net_spin_moment_μB_per_formula_unit": 3.0}, "list_of_orders": [{"order": "parallel spins", "energy_meV_per_magnetic_atom": 0}, {"order": "spins opposed in none of the U–U pairs at 7.09 Å and all at 7.97 Å", "energy_meV_per_magnetic_atom": 0.2}, {"order": "spins opposed in 2/3 of the U–U pairs at 7.09 Å and none at 7.97 Å", "energy_meV_per_magnetic_atom": 0.7}, {"order": "spins opposed in 2/3 of the U–U pairs at 7.09 Å and all at 7.97 Å", "energy_meV_per_magnetic_atom": 0.8}]}, "ground_state": {"method": "r²SCAN+rVV10", "program": "dft", "energy_above_hull_meV_per_atom": 4}, "notes_on_the_results": {"notes": ["By their coarse meshes of k-points, the list's energies can be several meV off.", "The magnetic order is undecided, since the lowest states are too close to rank with confidence. One of them has opposed spins and no net moment, and the values are for another. The spins lie 7.1 Å or more apart and hardly couple, so they would be paramagnetic at all but the lowest temperatures.", "This is the lowest state found from seven collinear starts. The list's distances and energies, per U, are from rougher runs with fewer k-points, on the structure relaxed from parallel spins. With the full k-points, and relaxed only where that promised a gain, the best other state lies 0.3 meV per U higher. The list leaves out the state without moments, which lies at +1796."]}}